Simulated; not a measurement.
{"formula": "SnP2Se3S3", "space_group": "R3", "property": "effective masses", "method": {"name": "r²SCAN+rVV10 without spin–orbit coupling or phonons, as the bare bands' conductivity masses, averaged over each edge's carriers at 300 K", "program": "The DFT code and BoltzTraP2 26.3.1", "known_error": "In our tests against HSE06 with spin–orbit coupling, r²SCAN's mean masses were 8% off for the electrons of 12 semiconductors and 13% off for the holes of nine, which were mostly too light."}, "notes": ["A carrier's mass is the harmonic mean over directions.", "The distance to the next band is the least at one k-point, among the states within 0.1 eV of the edge.", "Coordinates of k are in the reciprocal axes of the conventional cell."], "caution": "The crystal's structure or ground state is in some doubt; see the notes after the results.", "structure": {"cell": {"a": 6.201, "c": 19.851}, "sites": [["Sn", "3a", 0, 0, 0], ["P", "3a", 0, 0, 0.2784], ["P", "3a", 0, 0, 0.3908], ["Se", "9b", 0.002, 0.3275, 0.7542], ["S", "9b", 0.0284, 0.6873, 0.917]], "relaxed_in": "r²SCAN+rVV10", "starting_structure": "a calculated one, made by putting other elements into a structure from the Materials Project or the Crystallography Open Database and relaxing it with the learned potential PET-OMat"}, "values": {"electron_mass_mₑ": 0.35, "electron_masses_by_direction_mₑ": {"in the ab plane": 0.27, "along c": 0.92}, "electron_density_of_states_mass_mₑ": 0.37, "effective_density_of_conduction_states_at_300_K_per_cm3": 5.8e+18, "conduction_bottom_at": "Γ", "distance_to_the_next_conduction_band_eV": 1.97, "hole_mass_mₑ": 0.85, "hole_masses_by_direction_mₑ": {"in the ab plane": 0.57, "along c": 39}, "hole_density_of_states_mass_mₑ": 3.6, "effective_density_of_valence_states_at_300_K_per_cm3": 1.7e+20, "valence_top_at": "near k = (0.31, 0.34, 0.51)", "distance_to_the_next_valence_band_eV": 0.41}, "ground_state": {"method": "r²SCAN+rVV10", "program": "dft", "energy_above_hull_meV_per_atom": 8, "magnetic_order": "none"}, "notes_on_the_results": {"notes": ["The remaining notes are on the crystal's structure and ground state.", "At its size, the gap in r²SCAN+rVV10 is typically 20 to 40% too narrow, by our tests, and can be under half the real one."]}, "run_times": {"this_property": ["r²SCAN+rVV10 single point with band energies, 2 runs (9 atoms, 50 k-points): 10 s (bands at 1 k-point) and 17 s (bands at 43 k-points) on 4 vCPUs (AMD EPYC).", "r²SCAN+rVV10 single point with band energies, 5 runs (9 atoms, 50 k-points): from 12 s (bands at 251 k-points) to 24 s (bands at 274 k-points) on 16 vCPUs (AMD EPYC), summing to 81 s.", "BoltzTraP2, band interpolation and Boltzmann transport (9 atoms, 3 bands, 618 irreducible k-points): 22 s on 4 vCPUs (AMD EPYC).", "Together these used 25 vCPU-minutes."]}}